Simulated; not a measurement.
{"formula": "Ni5ZnSb", "space_group": "P4/mmm", "property": "magnetic ground state among collinear orders", "method": {"name": "r²SCAN", "program": "dft", "known_error": "On metals of V to Ni other than oxides and halides in our tests, it told rightly whether a magnet has a net moment or is an antiferromagnet in 82 of 96, made strong magnets' net moments 14% too large on average, and gave moments to 13 of 22 that have no magnetic order. Its competing phases and elements may have used any of our builds. Put on one zero, their energies agreed within 0.13 meV per atom in nine of ten, but about one magnetic run in fifty ended in another state."}, "notes": ["The moments are spins alone, and a site's is that within a sphere whose radius is about 0.4 of its atom's shortest bond.", "A label such as Ni1 counts that element's sites, in the structure's order.", "The values with spin–orbit coupling rest on a further run, with no atom moved and the spins started along c. All the others leave it out.", "Plain r²SCAN's moments in the antiferromagnetic metals that we tested were about right where the measured ones are large, but 1 to 2 μB too high where those are about 2 μB or less. Plain r²SCAN also gives moments, small or large, to many metals that have no magnetic order."], "caution": "Some of these results are doubtful; see the notes after them.", "structure": {"cell": {"a": 3.578, "c": 7.049}, "sites": [["Ni", "1a", 0, 0, 0], ["Ni", "4i", 0, 0.5, 0.2429], ["Zn", "1c", 0.5, 0.5, 0], ["Sb", "1b", 0, 0, 0.5]], "relaxed_in": "r²SCAN", "starting_structure": "a calculated one from the Alexandria database"}, "values": {"magnetic_order": "antiferromagnetic", "kind_of_order_is_decided_in_this_method": false, "net_moment_μB_per_formula_unit": 0.0, "site_moments_μB": {"Ni1": [0.38, -0.38], "Ni2": [0.23, -0.23]}, "with_spin_orbit": {"sizes_of_spin_moments_μB": {"Ni": {"from": 0.23, "to": 0.37}}}, "without_it_on_the_same_k_points": {"sizes_of_spin_moments_μB": {"Ni": {"from": 0.23, "to": 0.37}}}, "list_of_orders": [{"order": "the ground state's order (spins opposed in all of the Ni2–Ni2 pairs at 3.62 Å)", "energy_meV_per_magnetic_atom": -3.2}, {"order": "parallel spins", "energy_meV_per_magnetic_atom": 0}, {"order": "no moments", "energy_meV_per_magnetic_atom": 4.9}]}, "ground_state": {"method": "r²SCAN", "program": "dft", "energy_above_hull_meV_per_atom": 69}, "notes_on_the_results": {"notes": ["By their coarse meshes of k-points, the list's energies can be several meV off.", "The magnetic order is undecided, since the lowest states are too close to rank with confidence. One of them has a net moment of 0.7 μB per formula unit, and the values are for another. Spins are parallel out to 3.58 Å, and opposed in all of the Ni2–Ni2 pairs at 3.62 Å and in none at 4.26 Å. The spins form (001) layers 1.7 to 3.6 Å apart, three up and three down. DFT often gives a metal weak moments that the real one lacks, so this one's may not be real.", "This is the lowest state found from 14 collinear starts. The list's distances and energies, per Ni, are from rougher runs with fewer k-points, on the structure relaxed from parallel spins. With the full k-points, and relaxed only where that promised a gain, this state lies 3.7 meV per Ni below parallel spins. Relaxing this order promised next to no gain, so its structure is the one to which the parallel start relaxed."]}}